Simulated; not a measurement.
{"formula": "LaNiIn4", "space_group": "Cmcm", "property": "pair of antisites", "of": {"defect": "In and Ni on each other's sites", "charge": 0}, "method": {"name": "r²SCAN supercell, relaxed in a fixed cell", "program": "dft", "known_error": "It wasn't checked against measurement; in our tests larger cells changed it by up to 0.52 eV, and may change it by more where the two atoms aren't neighbours or leave their sites."}, "notes": ["Two nearby atoms of unlike elements, from among In, La and Ni, were exchanged in a supercell of 48 atoms that repeats every 10.8 Å, and all atoms were relaxed in the fixed cell.", "An element's sites are numbered in the order in which the structure lists them."], "structure": {"cell": {"a": 4.497, "b": 16.949, "c": 7.24}, "sites": [["La", "4c", 0, 0.3831, 0.25], ["Ni", "4c", 0, 0.7263, 0.25], ["In", "4a", 0, 0, 0], ["In", "4c", 0, 0.5768, 0.25], ["In", "8f", 0, 0.1899, 0.0495]], "relaxed_in": "r²SCAN", "starting_structure": "a measured one from the Crystallography Open Database"}, "values": {"energy_to_exchange_two_nearby_atoms_eV": 1.57}, "ground_state": {"method": "r²SCAN", "program": "dft", "energy_above_hull_meV_per_atom": 0, "magnetic_order": "none"}, "notes_on_the_results": {"notes": ["The cheapest pair that stays exchanged is In3–Ni (2.59 Å), whose exchange takes 1.57 eV.", "The mean distance to the atoms that were nearest to each site goes from 2.70 to 2.75 Å with Ni on In3's site (2 Ni and 1 In, which end at 2.49 to 2.90 Å) and from 2.67 to 2.97 Å with In on Ni's site (6 In and 1 Ni, which end at 2.49 to 3.28 Å). Those atoms are each site's nearest before the swap, and needn't be so afterwards. The distances that shorten by 0.4 Å or more, to under 3.6 Å, are 3 In–Ni from 3.27 to 2.67 Å. In all, 1 In and 1 Ni move by 0.8 Å.", "A learned potential (PET-OMat) gave DFT its first guesses, and found no other low minimum by pushing the atoms around this pair, leaving aside any in which it goes back. Also relaxed: In2–Ni (2.53 Å), 0.04 eV higher; In3–Ni (2.75 Å), 0.44 eV higher; In1–Ni (4.80 Å), 0.67 eV higher; In2–La (3.28 Å), 0.74 eV higher; In1–Ni (4.98 Å), 0.78 eV higher; La–Ni (4.07 Å), 2.28 eV higher. Part of that comparison is only on the relaxation's coarser k-points. La–Ni (3.48 Å) doesn't count, since on relaxing one of the two atoms goes back to its own site. But the exchange of La–Ni (3.48 Å) then leaves another defect, with an atom of Ni 2.7 Å from the nearest Ni site. That takes only about 1.0 eV, on the relaxation's k-points and with no further check, so the crystal may disorder more easily than its swap suggests. Further pairs were relaxed only with that potential, which puts In1–La (3.50 Å), In3–La (3.36 Å), In2–La (3.68 Å) and In3–La (3.58 Å) higher, though it can misrank them."]}, "run_times": {"this_property": ["The learned potential PET-OMat, relaxations of a supercell with an antisite pair, 2 runs (48 atoms): 63 s (11 defect positions) and 2.0 min (1 defect position) on 16 vCPUs (AMD EPYC).", "r²SCAN relaxation in a fixed cell, 10 runs (48 atoms, 18 k-points): from 53 s (4 steps) to 5.5 min (26 steps) on 16 vCPUs (AMD EPYC), summing to 18 min.", "r²SCAN single point, 20 runs: from 41 s (12 atoms, 576 k-points) to 6.2 min (48 atoms, 144 k-points) on 16 vCPUs, summing to 39 min.", "r²SCAN single point (12 atoms, 72 k-points): 12 s on 4 vCPUs (AMD EPYC).", "Together these used 16 vCPU-hours.", "Its runs, timed or not, include those on the perfect crystal."]}}